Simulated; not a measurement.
{"formula": "K3Ce2HgS6", "space_group": "C2/m", "property": "band gap", "method": {"name": "HSE06, without phonons or spin–orbit coupling", "program": "dft", "known_error": "We have no test on such magnets, and in our tests on 44 magnetic insulators of 3d metals HSE06 missed the measured gap by 0.7 eV on average."}, "notes": ["Whether the gap is direct is judged in the zone of the magnetic cell, which is twice as large as the crystal's primitive cell and folds its bands.", "HSE06 with spin–orbit coupling isn't set up here for magnets.", "Spin–orbit coupling, which is left out, splits a partly filled f shell, and may change this gap markedly.", "The remaining notes are on the crystal's structure and ground state.", "r²SCAN leaves the 4f electron of trivalent Ce at the Fermi level, which can make an insulator a metal. A partly filled 4f shell has several states in r²SCAN, and a calculation can end in one that is up to 0.1 eV per atom above the lowest.", "r²SCAN+rVV10 can give a metal moments that are too large, or that the real one lacks, and can choose the wrong order."], "caution": "Some of these results are doubtful; see the notes after them.", "structure": {"cell": {"a": 6.973, "b": 12.666, "c": 7.568, "beta": 106.57}, "sites": [["K", "2a", 0, 0, 0], ["K", "4g", 0, 0.3426, 0], ["Ce", "4h", 0, 0.1704, 0.5], ["Hg", "2d", 0, 0.5, 0.5], ["S", "4i", 0.2505, 0, 0.689], ["S", "8j", 0.2505, 0.1801, 0.2812]], "relaxed_in": "r²SCAN+rVV10", "starting_structure": "a calculated one from the Alexandria database"}, "values": {"band_gap_eV": 0.53, "gap_type": "direct", "least_direct_gap_eV": 0.53, "band_gap_with_spin_orbit_eV": null, "sizes_of_the_largest_moments_within_atomic_spheres_μB": {"Ce": 0.65}}, "ground_state": {"method": "r²SCAN+rVV10", "program": "dft", "energy_above_hull_meV_per_atom": 40, "band_gap_eV": 0.0, "band_gap_with_spin_orbit_eV": 0.0, "magnetic_order": "antiferromagnetic", "kind_of_order_is_decided_in_this_method": false}, "notes_on_the_results": {"notes": ["HSE06's state is the lower of two that were found with the d or f orbitals filled differently, by 10 meV per atom.", "The structure was relaxed as a metal's, since r²SCAN+rVV10 leaves it no gap.", "The remaining notes are on the crystal's structure and ground state.", "The magnetic order is undecided, since the states that were compared may fill their orbitals differently.", "The ground state's Fermi level lies less than 0.1 eV above a gap of about 1.0 eV, with 2 electrons between them for every 24 atoms, and less than 0.1 eV below a gap of about 0.6 eV, with 2 holes between them for every 24 atoms."]}, "run_times": {"this_property": ["HSE06 single point with band energies, 3 runs (24 atoms, 18 k-points, spin-polarised): from 33 min (bands at 7 k-points) to 39 min (bands at 8 k-points) on 32 vCPUs (Intel Xeon), summing to 1.8 h.", "PBEsol+U single point, 2 runs (24 atoms, 6 k-points, spin-polarised): 6.5 to 12 min each on 4 vCPUs (Intel Xeon).", "PBEsol+U search for the lowest filling of the orbitals (24 atoms, 6 k-points, spin-polarised, light settings): 11 min on 4 vCPUs (Intel Xeon).", "Together these used 60 vCPU-hours."]}}